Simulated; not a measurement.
{"formula": "BaSrAs2", "space_group": "P-62m", "property": "lattice thermal conductivity", "of": {"temperature_K": 600}, "method": {"name": "the phonons' Boltzmann equation with three-phonon, four-phonon and isotope scattering, and wave-like tunnelling between branches, on forces from r²SCAN+rVV10", "program": "The DFT code, phono3py 4.13 and FourPhonon 1.3, with our own scripts for the force constants", "known_error": "In our tests near 300 K, some in PBEsol, crystals that were too anharmonic for this method or had imaginary modes came out at 0.3 to 4 times the measured value."}, "notes": ["Ba and Sr are ordered here on sites with like surroundings, over which a real sample may mix them at random. The conductivity is the ordered model's. Scattering by disorder is left out, so the disordered alloy's may be several times lower, above all where it mixes unlike masses.", "An element's sites are numbered in the order in which the structure lists them.", "Wavevectors q are in the reciprocal axes of the conventional cell."], "caution": "Some of these results are doubtful; see the notes after them.", "structure": {"cell": {"a": 8.446, "c": 6.439}, "sites": [["Ba", "3f", 0.3595, 0, 0], ["Sr", "3g", 0.6901, 0, 0.5], ["As", "2e", 0, 0, 0.1976], ["As", "4h", "1/3", "2/3", 0.3052]], "relaxed_in": "r²SCAN+rVV10", "starting_structure": "a calculated one from the Open Quantum Materials Database"}, "values": {"conductivity_W_per_m_K": null}, "ground_state": {"method": "r²SCAN+rVV10", "program": "dft", "energy_above_hull_meV_per_atom": 3, "magnetic_order": "none"}, "notes_on_the_results": {"notes": ["The conductivity isn't settled, since in displacements as large as thermal motion's at 600 K the cubic forces are 30.8% of the harmonic ones, and we trust force constants of the lattice at rest only up to 30%. Its phonons' widths are on average 3.7% of their frequencies. The fitted force constants give no imaginary phonon.", "The solution itself came to 1.54 W/(m K), as a mean over directions. That and the figures below may be far off, and count as no values. In our tests, crystals that were too anharmonic mostly came out at 0.4 to 0.9 times their measured conductivities, but CuI at 4 times. The force constants were fitted to the forces in 90 randomly displaced supercells, with Born charges found by perturbation theory with r²SCAN.", "By direction, the solution came to 1.50 W/(m K) in the plane of a and b, and 1.60 along c.", "The heat capacity is 1.24 MJ/(m³ K). In displacements as large as classical thermal motion's, the cubic forces are 31% of the harmonic ones. The strongest bonds set that figure, which says little of a loosely held atom. Over all the modes, most of which carry little heat, the phonons' widths are on average 3.7% of their frequencies. Four-phonon collisions make 11% of the scattering of those that carry the heat.", "Half of the heat is carried by phonons below 46 cm⁻¹, and nine tenths below 99, in a spectrum that reaches 238 and whose widest gap runs from 182 to 209. Half is carried by free paths of over 12 nm, in modes that hold 2.1% of the heat capacity. Half is carried by phonons that are faster than 2.0 km/s, and half by those that live longer than 5.4 ps. These medians follow whichever modes still carry the heat, so more scattering can raise them.", "By frequency, in steps of 20 cm⁻¹ from zero, the shares of the heat are 19, 24, 22, 17, 8 and 6%, with 4% above 120. By branch, counted from the lowest at each wavevector, the first 6 carry 25, 13, 26, 6, 4 and 4%, and the other 30 together 22%.", "These are the 8 modes with the largest shares of the heat on this mesh of 891 wavevectors, each with its number of equivalent wavevectors, its frequency, speed and lifetime, and their joint share: branch 3 at q = (1/9, 0, 0), ×6, 19 cm⁻¹, 3.7 km/s, 41 ps, 5.3%; branch 1 at q = (1/9, 0, 1/11), ×12, 14 cm⁻¹, 2.0 km/s, 66 ps, 4.4%; branch 1 at q = (1/9, 0, 0), ×6, 10 cm⁻¹, 2.0 km/s, 71 ps, 2.7%; branch 3 at q = (0, 0, 1/11), ×2, 18 cm⁻¹, 3.8 km/s, 48 ps, 2.3%; branch 3 at q = (1/9, 0, 1/11), ×12, 28 cm⁻¹, 3.9 km/s, 8.8 ps, 2.1%; branch 3 at q = (1/9, 1/9, 0), ×6, 33 cm⁻¹, 3.7 km/s, 18 ps, 1.7%; branch 2 at q = (1/9, 0, 1/11), ×12, 15 cm⁻¹, 2.2 km/s, 18 ps, 1.4%; branch 3 at q = (2/9, 1/9, 1/11), ×24, 53 cm⁻¹, 3.3 km/s, 5.4 ps, 1.4%. The modes nearest Γ also stand for the longer waves that the mesh misses, so their shares, and those of the lowest frequencies, depend on the mesh.", "It would be 13% higher without four-phonon scattering, the same with one isotope of each element, and the same by relaxation times. Tunnelling between modes gives 12% of it, or 0.18 W/(m K), which is left out of the shares of the heat above. Our own correction for the longest sound waves, which phono3py's mesh samples poorly, gives 8% of the conductivity. In grains of 100 nm, whose walls scatter every phonon, it is 1.25 W/(m K), or 81% as much. That includes 0.18 W/(m K) of tunnelling, which was calculated again with the walls' scattering added to the modes' widths. Of the heat in those grains, tunnelling aside, half is carried below 55 cm⁻¹ and nine tenths below 105, and the lowest three branches carry 56%. With tunnelling, the conductivity within such a grain is 1.20 W/(m K) along a, 1.20 along b and 1.35 along c. Tunnelling isn't calculated again for the mean values without four-phonon scattering and with one isotope of each element, but is held at 0.18 W/(m K).", "By the fitted force constants, the lowest optical mode at Γ is 77 cm⁻¹, with 78% of its kinetic energy on Ba and 22% on As (13% on As2); and the lowest mode of the waves that double the cell, at M, is 47 cm⁻¹, moving the atoms mostly perpendicular to c, with 42% of its kinetic energy on Ba, 40% on As (33% on As2) and 18% on Sr. A mode can be low because its atoms are heavy, so these shares needn't show which atom is held most loosely.", "A separate calculation of its harmonic spectrum, by frozen waves, found no imaginary mode at its own wavevectors.", "The remaining notes are on the crystal's structure and ground state.", "At its size, the gap in r²SCAN+rVV10 is typically 20 to 40% too narrow, by our tests, and can be under half the real one."]}, "run_times": {"this_property": ["Drawing of randomly displaced supercells: 1 s on 4 vCPUs (AMD EPYC).", "r²SCAN+rVV10 single point, 94 runs: from 9 s (36 atoms, 6 k-points) to 38 s (60 atoms, 9 k-points) on 16 vCPUs (AMD EPYC), summing to 28 min.", "r²SCAN DFPT permittivity and Born charges with their ground state (12 atoms, 80 k-points, 252-point k-mesh for the density and further k-points of its own for the field's response): 90 s on 16 vCPUs (AMD EPYC).", "phono3py and FourPhonon, phonon Boltzmann transport with three-phonon scattering and randomly sampled four-phonon processes, after a fit of force constants to given forces (12 atoms, 891 three-phonon q-points): 3.6 min on 16 vCPUs (AMD EPYC).", "Together these used 8.7 vCPU-hours."]}}